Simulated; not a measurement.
{"property": "adsorption energy beyond DFT", "adsorbate": "NH3", "adsorbate_name": "ammonia", "adsorbate_formula": "H3N", "surface": "bare θ-TaN(0001), ending in Ta", "series": ["Adsorption of the hydrides of C, N, O and F on bare θ-TaN(0001), ending in Ta, changing the element", "Adsorption of the hydrides of group 15 on bare θ-TaN(0001), ending in Ta, changing the element", "Adsorption of ammonia and the methylamines on bare θ-TaN(0001), ending in Ta, changing the number of methyl groups", "Adsorption of ammonia and the primary amines, RNH2, on bare θ-TaN(0001), ending in Ta, changing the group R", "Adsorption of NHx on bare θ-TaN(0001), ending in Ta, changing the number of H", "Adsorption of NH3 on the bare close-packed faces of TiN, TaN and WC, changing the compound"], "definition": "The energy of the slab with one adsorbate, less those of the relaxed clean slab and the free adsorbate, so that a negative one means binding. It has no zero-point, thermal or spin–orbit term.", "slab": "The slab was cut from the bulk crystal, with 7 atomic layers, and Ta outermost on both sides. The lowest 3 are held at the bulk's places. Its cell has 48 Ta and 36 N, and one adsorbate on one side, which is 1.12 per nm².", "structures": "A value beyond DFT is from single points on r²SCAN+rVV10's lattice and structures, and not at its own minimum. The structure with the adsorbate is the lowest found in which it stays whole, from poses that learned potentials proposed. Its N is bonded to 1 Ta of the surface.", "methods": {"RPA": "Exact exchange and the RPA's correlation on PBEsol's orbitals, with PAW, cutoffs of 570 eV for the orbitals and 200 eV for the response, and the DFT code's own corrections for that cutoff and for the mesh. It takes the whole slab, without spin, in a cell 24 Å high, with a shifted 2×2 mesh, and the free adsorbate in a box. The slab has Fermi–Dirac smearing of 0.1 eV.", "the functionals": "Plane-wave PAW DFT, with a dipole correction and Gaussian smearing of 0.2 eV, extrapolated to none. r²SCAN+rVV10 relaxed the slabs at a cutoff of 570 eV with a shifted 2×2 mesh, and their energies are single points with a shifted 3×3 mesh. rev-vdW-DF2, vdW-DF2 and RPBE each relaxed the lowest structure and its references again, with no search of its own (so a looser form may be lower in it) and with the slab scaled to its own lattice, at 510 eV (570 for vdW-DF2). The free adsorbate is in a box, at Γ with 0.01 eV of smearing. The DFT code's cutoffs are the middle of a smooth edge, and its single points have its search for lower electronic states. The slab's runs have no spin."}, "known_errors": {"beyond DFT": "This sort of face and adsorbate is unchecked against measurements. In tests of convergence alone, a finer mesh or a higher response cutoff moved the RPA by 0.01 eV (1%) on average.", "the functionals": "Against 5 measured energies of small molecules on RuO₂, IrO₂ and TiN, r²SCAN+rVV10 failed our check. It missed them by 0.47 eV on average (41% of their mean), mostly binding too strongly. The other methods' errors in the energies were 31% in rev-vdW-DF2, 17% in vdW-DF2 and 36% in RPBE. Against the RPA on its own structures, on Cu, Ru, Mo and TiN, r²SCAN+rVV10 bound molecules more strongly by 0.42 eV on average (44%, in 38 cases), and atoms and radicals by 0.45 eV (12%, in 17). rev-vdW-DF2 did so by 21% and 13%. In 70 random cases, two searches that were at least as thorough as this one differed by over 0.05 eV in five (by up to 1.2 eV, or about 50%), and in a sixth only one of them found a minimum with the molecule whole. So a lower structure is missed in a few per cent or more. In 25 cases, 1.3 to 2 times the area moved the energy by 0.02 eV on average (1%), and 0.19 at most. On ten metallic faces two more held layers moved CO's and O's energies by 0.06 eV on average (2%), and by 0.13 at most."}, "notes": ["θ-TaN has the structure of WC, and isn't the usual hexagonal phase, ε. Barrier films are mostly cubic or amorphous.", "The energies here count from a higher, metastable form."], "adsorption_energy_eV": {"RPA": -1.17, "r²SCAN+rVV10": -1.35, "rev-vdW-DF2": -1.23, "vdW-DF2": -1.0, "RPBE": -0.81}, "agreement": "All the methods agree on the sign.", "structure": {"about": "In Å, from the slab's nearest atom, with z along the outward normal.", "cell_ang": [[10.15, 0.0, 0.0], [-5.075, 8.79, 0.0], [0.0, 0.0, 26.0]], "adsorbate": ["N -0.01 -0.02 2.28", "H -0.48 -0.84 2.64", "H -0.49 0.80 2.64", "H 0.94 -0.01 2.64"], "nearest_atoms_of_the_slab": ["Ta 0.00 0.00 0.00", "Ta 0.01 -2.95 -0.12", "Ta -2.56 1.47 -0.12", "Ta -2.56 -1.47 -0.12", "Ta 2.55 -1.49 -0.12", "Ta 2.55 1.48 -0.12", "Ta 0.01 2.95 -0.12", "N 0.84 -1.46 -1.56", "N -1.69 0.00 -1.56", "N 0.84 1.46 -1.56"]}, "run_times": ["the RPA on PBEsol's orbitals, in the DFT code, 2 runs (84 to 88 atoms): 166 to 172 s each on one H100.", "the RPA on PBEsol's orbitals, for the free adsorbate, in the DFT code (4 atoms): 13 s on one H100."]}